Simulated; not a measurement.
{"formula": "ZnBeS2", "space_group": "I-42d", "property": "Seebeck coefficient against doping and temperature", "of": {"carriers": "electrons"}, "method": {"name": "Boltzmann equation at a constant relaxation time, on HSE06's bands with spin–orbit coupling, as our own script fitted them to its levels and r²SCAN's", "program": "The DFT code and BoltzTraP2 26.3.1"}, "notes": ["BoltzTraP2 interpolated the bands from 196 k-points that symmetry leaves distinct, and misses further points near the edges by about 2 meV.", "Each mass is that of one parabolic band with as many electrons and the same conductivity or Seebeck coefficient.", "The values without an axis are for grains of all orientations side by side.", "While one sign of carrier conducts, the coefficient depends on how the relaxation time changes with energy, and not on its length. The second set of values has scattering in proportion to the density of states, which in doped crystals missed measurements by more, nearly always falling short, and sometimes had the wrong sign.", "Doping only moves the Fermi level in the static crystal's bands, which is crude at 10²¹ per cm³. Phonon drag and polarons are left out, and whether the crystal can be so doped or so heated isn't calculated.", "The remaining notes are on the crystal's structure and ground state.", "The gap in r²SCAN is typically 20 to 30% too narrow, by our tests."], "caution": "Some of these results are doubtful; see the notes after them.", "structure": {"cell": {"a": 5.152, "c": 10.127}, "sites": [["Zn", "4a", 0, 0, 0], ["Be", "4b", 0, 0, 0.5], ["S", "8d", 0.284, 0.25, 0.125]], "relaxed_in": "r²SCAN", "starting_structure": "a calculated one from the Alexandria database"}, "values": {"net_doping_per_cm3": [1e+18, 1e+19, 1e+20, 1e+21], "seebeck_coefficient_microvolt_per_K": {"300 K": [-380, -191, -66, -31], "600 K": [-483, -290, -140, -61], "900 K": [-565, -370, -202, -87]}, "seebeck_coefficient_with_scattering_by_density_of_states_microvolt_per_K": {"300 K": [-331, -149, -25, -17], "600 K": [-417, -223, -57, -29], "900 K": [-471, -275, -99, -37]}, "seebeck_coefficient_by_axis_microvolt_per_K": {"a": {"300 K": [-379, -191, -63, -30], "600 K": [-478, -285, -130, -60], "900 K": [-554, -359, -190, -88]}, "c": {"300 K": [-383, -194, -78, -34], "600 K": [-503, -312, -174, -62], "900 K": [-602, -408, -238, -85]}}, "conductivity_over_relaxation_time_1e18_per_ohm_m_s": {"300 K": [0.072, 0.71, 6.6, 56], "600 K": [0.069, 0.68, 6.4, 55], "900 K": [0.065, 0.65, 6.2, 53]}, "conductivity_over_relaxation_time_by_axis_1e18_per_ohm_m_s": {"a": {"300 K": [0.089, 0.88, 8.0, 55], "600 K": [0.083, 0.83, 7.6, 54], "900 K": [0.076, 0.76, 7.0, 54]}, "c": {"300 K": [0.038, 0.38, 3.8, 57], "600 K": [0.039, 0.39, 4.2, 56], "900 K": [0.043, 0.43, 4.6, 52]}}, "fermi_level_above_the_conduction_band_bottom_eV": {"300 K": [-0.05, 0.02, 0.18, 0.48], "600 K": [-0.15, -0.03, 0.15, 0.48], "900 K": [-0.29, -0.11, 0.11, 0.46]}, "conductivity_mass_in_electron_masses": {"300 K": [0.39, 0.4, 0.43, 0.51], "600 K": [0.41, 0.41, 0.44, 0.51], "900 K": [0.43, 0.44, 0.45, 0.53]}, "seebeck_mass_in_electron_masses": {"300 K": [0.41, 0.41, 0.48, 1.0], "600 K": [0.46, 0.47, 0.59, 1.0], "900 K": [0.58, 0.59, 0.7, 1.0]}, "highest_power_factor_over_relaxation_time_1e10_W_per_m_K2_s": {"300 K": 6.7, "600 K": 23, "900 K": 42}, "doping_at_that_power_factor_per_cm3": {"300 K": 5e+20, "600 K": 6e+20, "900 K": 7e+20}, "seebeck_coefficient_at_that_power_factor_microvolt_per_K": {"300 K": -49, "600 K": -83, "900 K": -108}, "with_a_coefficient_of_at_least_100_microvolt_per_K": {"highest_power_factor_over_relaxation_time_1e10_W_per_m_K2_s": {"300 K": 2.8, "600 K": 21}, "doping_at_that_power_factor_per_cm3": {"300 K": 2e+19, "600 K": 4e+20}, "seebeck_coefficient_at_that_power_factor_microvolt_per_K": {"300 K": -129, "600 K": -100}}, "gap_of_these_bands_eV": 4.12}, "ground_state": {"method": "r²SCAN", "program": "dft", "energy_above_hull_meV_per_atom": 13, "magnetic_order": "none"}, "notes_on_the_results": {"notes": ["The bands are r²SCAN's, corrected by a fit to HSE06's own levels at 48 k-points. Near the edges the fit misses a point that is left out of it by about 4 meV, on average.", "The bands have a gap of 4.12 eV, against a gap of 3.55 eV in r²SCAN with spin–orbit coupling.", "Within 0.3 eV of their bottom, the conduction bands have minima at Γ (one valley) and at the zone-boundary point k = (0, 0, 1) (one valley, shared by 2 bands, 0.24 eV higher). Here k is in the reciprocal axes of the conventional cell. Valleys with a barrier of under 15 meV between them count as one.", "The highest power factor is sought among the dopings of 10¹⁷ to 10²¹ per cm³ that give the coefficient the carriers' own sign, and leave the Fermi level within 0.5 eV of the gap. At 300 and 600 K its coefficient is under 100 μV/K in size, so the carriers' own conduction of heat would leave a poor thermoelectric."], "on_the_method": {"known_error": "In our only tests with gaps over 1 eV in r²SCAN, on three oxides and TiCoSb, whose gaps reach 2.2 eV, it fell short of all 14 measured coefficients, typically by a third."}}, "run_times": {"this_property": ["r²SCAN+SOC single point with band energies, 3 runs (8 atoms, 75 k-points): from 10 s (bands at 38 k-points) to 20 s (bands at 86 k-points) on 16 vCPUs (AMD EPYC), summing to 49 s.", "r²SCAN+SOC single point with band energies, 2 runs (8 atoms, 75 k-points): 13 s (bands at 6 k-points) and 14 s (bands at 12 k-points) on 4 vCPUs (AMD EPYC).", "Gaussian-process model of a hybrid's correction to the bands, 3 runs: 1 to 2 s each on 4 vCPUs (AMD EPYC), summing to 5 s.", "HSE06+SOC single point with band energies, 2 runs (8 atoms, 75 k-points, light settings): 2.0 min (bands at 20 k-points) and 2.9 min (bands at 16 k-points) on 16 vCPUs.", "BoltzTraP2, band interpolation and Boltzmann transport (8 atoms, 16 bands, 196 irreducible k-points): 9 s on 4 vCPUs (AMD EPYC).", "BoltzTraP2, band interpolation and search for valleys (8 atoms, 16 bands, 196 irreducible k-points): 5 s on 4 vCPUs (AMD EPYC).", "Together these used 94 vCPU-minutes."]}}